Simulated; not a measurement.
{"formula": "La10Ga3Ge3", "space_group": "P-62m", "property": "electric field gradients and quadrupole couplings", "method": {"name": "r²SCAN", "program": "dft", "known_error": "In our tests on 74 crystals, none a known magnet or with a U, 83 quadrupole couplings lay typically 10% from the measured ones, but small ones can be far off, and in four salts with nearly degenerate d orbitals Fe's Mössbauer splittings were mostly 1.6 to 3 times too large."}, "notes": ["The gradients are for atoms at rest. Vzz is the tensor's principal value of largest size. A coupling is the size of eQVzz/h, for the isotope's tabulated quadrupole moment Q (Stone, IAEA, INDC(NDS)-0833, 2021). A site's number counts its element's sites in the structure's order.", "At La1, La2, La3 and Ge, a coarser mesh of k-points may change the gradient by up to a quarter, or by 0.04 × 10²¹ V/m² where it is small.", "The gradients are those of the magnetic state, whose order, uneven filling of the orbitals or slight distortion can give a site a gradient or an asymmetry that the structure's symmetry forbids. Where it makes a site's atoms differ, the largest is given. An NQR line leaves out the hyperfine field of that order, which would split it."], "caution": "The crystal's structure or ground state is in some doubt; see the notes after the results.", "values": {"sites": {"La1": {"Vzz_1e21_V_per_m2": -10.1, "asymmetry": 0.68, "isotope": "139La", "quadrupole_coupling_size_MHz": 50.4, "highest_NQR_line_MHz": 10.3}, "La2": {"Vzz_1e21_V_per_m2": -10.2, "asymmetry": 0.41, "isotope": "139La", "quadrupole_coupling_size_MHz": 51.0, "highest_NQR_line_MHz": 10.7}, "La3": {"Vzz_1e21_V_per_m2": -3.56, "asymmetry": 0.0, "isotope": "139La", "quadrupole_coupling_size_MHz": 17.7, "highest_NQR_line_MHz": 3.8}, "Ga": {"Vzz_1e21_V_per_m2": 4.97, "asymmetry": 0.24, "Vzz_axis": "along c", "isotope": "69Ga", "quadrupole_coupling_size_MHz": 20.5, "highest_NQR_line_MHz": 10.4}, "Ge": {"Vzz_1e21_V_per_m2": 8.77, "asymmetry": 0.02, "isotope": "73Ge", "quadrupole_coupling_size_MHz": 41.6, "highest_NQR_line_MHz": 6.93}}}, "structure": {"cell": {"a": 8.966, "c": 7.18}, "sites": [["La", "3f", 0.2416, 0, 0], ["La", "3g", 0.7501, 0, 0.5], ["La", "4h", "1/3", "2/3", 0.2493], ["Ga", "3f", 0.5958, 0, 0], ["Ge", "3g", 0.3936, 0, 0.5]], "relaxed_in": "r²SCAN", "starting_structure": "a calculated one from the Alexandria database"}, "ground_state": {"method": "r²SCAN", "program": "dft", "energy_above_hull_meV_per_atom": 56, "magnetic_order": "ferromagnetic", "kind_of_order_is_decided_in_this_method": false}, "notes_on_the_results": {"notes": ["By Löwdin's projections, Ga's p orbital along the axis of Vzz holds 0.81 electrons, and the two across it 0.83 each on average. These counts move charge from anions to cations, so they compare only between sites with like neighbours, and to about 0.03 electron. In our tests an imbalance of under 0.2 electron followed the gradient poorly.", "The remaining notes are on the crystal's structure and ground state.", "The magnetic order is undecided, since a rougher run with opposed spins, which are slight within the atomic spheres, ended near or below parallel spins and wasn't followed up. DFT often gives a metal weak moments that the real one lacks, so this one's may not be real."]}, "run_times": {"this_property": ["r²SCAN single point with electric field gradients, 2 runs (16 atoms, spin-polarised): 52 s (252 k-points) and 72 s (441 k-points) on 16 vCPUs (AMD EPYC).", "r²SCAN single point (16 atoms, 252 k-points, spin-polarised): 59 s on 16 vCPUs (AMD EPYC).", "Together these used 49 vCPU-minutes."]}}